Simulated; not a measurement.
{"formula": "CsCu2TcCl8", "space_group": "C2/m", "property": "relaxed structure and formation energy", "method": {"name": "r²SCAN+U+rVV10 (U = 3 eV on Cu)", "program": "dft", "known_error": "On oxides, oxysalts and halides of mono- and divalent Cu in our tests, each left out of the fit of its elements' energies, it missed measured formation enthalpies by 0.02 eV per atom on average. Its competing phases and elements may have used any of our builds. Put on one zero, their energies agreed within 0.13 meV per atom in nine of ten, but about one magnetic run in fifty ended in another state."}, "notes": ["A learned potential took the relaxation's first steps, and DFT finished it. No distortion of lower symmetry was looked for, except any that an order of spins or orbitals brings, so the crystal may be unstable against one.", "The hull is built from a list of measured and predicted phases of these elements, in the same method. Most of those were relaxed by a learned potential and then loosely by DFT, which in a few left the potential's cell as it was.", "The energies of the metals with a U, and of O₂, F₂ and Cl₂, each have a shift that is fitted to measured formation enthalpies.", "The density takes Tc's mass number as 98.", "A label such as Cl1 counts that element's sites, in the structure's order.", "The formation energy is relative to bcc Cs, Cu's fitted energy, hcp Tc and Cl₂'s fitted energy.", "Our list of phases has no other structure of this formula, so none was compared.", "Technetium has no stable isotope, so this crystal is radioactive.", "r²SCAN+U+rVV10 can choose the wrong magnetic order, or give one to a crystal that really has none."], "caution": "Some of these results are doubtful; see the notes after them.", "structure": {"cell": {"a": 9.919, "b": 6.763, "c": 9.383, "beta": 101.39}, "sites": [["Cs", "2a", 0, 0, 0], ["Cu", "4i", 0.3727, 0, 0.7033], ["Tc", "2c", 0, 0, 0.5], ["Cl", "4i", 0.2344, 0, 0.484], ["Cl", "4i", 0.3398, 0, 0.9235], ["Cl", "8j", 0.0396, 0.2451, 0.6826]], "relaxed_in": "r²SCAN+U+rVV10 (U = 3 eV on Cu)", "before_relaxation": {"source": "a calculated one from the Alexandria database", "space_group": "C2/m", "cell": {"a": 10.096, "b": 6.907, "c": 10.163, "beta": 95.01}, "sites": [["Cs", "2a", 0, 0, 0], ["Cu", "4i", 0.3563, 0, 0.6911], ["Tc", "2c", 0, 0, 0.5], ["Cl", "4i", 0.2353, 0, 0.4959], ["Cl", "4i", 0.3302, 0, 0.9007], ["Cl", "8j", 0.0138, 0.2392, 0.6676]]}}, "values": {"formation_energy_eV_per_atom": -1.067, "energy_above_hull_meV_per_atom": 93, "band_gap_eV": 0.07, "gap_is_direct": false, "least_direct_gap_eV": 0.09, "density_g_per_cm3": 3.45, "volume_Å3_per_atom": 25.71, "magnetic_order": "ferromagnetic", "kind_of_order_is_decided_in_this_method": false, "net_moment_μB_per_formula_unit": 2.0, "dimensions_of_bonding": 3, "is_polar": false, "nearest_neighbours_Å": {"Cu–Cl": 2.15, "Tc–Cl": 2.36, "Cs–Cl": 3.5}, "neighbours": {"Cs": "10 Cl (4 at 3.50, 2 at 3.58 and 4 at 3.74 Å)", "Cu": "4 Cl (1 at 2.15, 1 at 2.24 and 2 at 2.42 Å) [CuCl₄, with angles of 91, 103, 108 and 134°]", "Tc": "6 Cl at 2.36 Å [TcCl₆ octahedron]", "Cl1": "1 Cu at 2.24 Å and 1 Tc at 2.36 Å (Cu–Cl–Tc 112°)", "Cl2": "1 Cu at 2.15 Å and 3 Cs (1 at 3.58 and 2 at 3.74 Å)", "Cl3": "1 Tc at 2.36 Å, 1 Cu at 2.42 Å (Tc–Cl–Cu 123°) and 1 Cs at 3.50 Å"}, "shortest_distances_of_other_pairs_Å": {"Cu–Tc": 3.81}, "lowest_mixture_of_other_formulas": [{"formula": "Cs2TcCl6", "space_group": "Fm-3m", "share_of_atoms": 0.375, "formation_energy_eV_per_atom": -1.72, "structure_is_from": "the Materials Project"}, {"formula": "Cu2TcCl6", "space_group": "R-3", "share_of_atoms": 0.375, "formation_energy_eV_per_atom": -0.871, "structure_is_from": "our own calculations"}, {"formula": "CuCl2", "space_group": "C2/m", "share_of_atoms": 0.25, "formation_energy_eV_per_atom": -0.754, "structure_is_from": "the Materials Project"}], "energy_above_that_mixture_meV_per_atom": 93}, "notes_on_the_results": {"notes": ["Through its 4 Cl, Cu shares corners with 3 Tc. Through its 6 Cl, Tc shares corners with 6 Cu. That count leaves out Cs.", "The magnetic order is undecided, since the lowest states are too close to rank with confidence.", "Occupations of the d shells' natural orbitals, out of 1 for each spin, with U = 3 eV on Cu: Cu, majority 1.00, 0.99 × 3, 0.98 and minority 1.00 × 2, 0.99 × 2, 0.77.", "The electrons with a U may settle in several states, and this is the lowest that a search found in this cell.", "The band gap is indirect, from Γ to a point near k = (0.55, 0, −0.21). Both edges of the gap belong to the majority spin. The least direct gap within one spin lies at the zone-boundary point k = (1, 0, 0). Here k is in the reciprocal axes of the conventional cell.", "The crystal has moments on Tc, which has no U, and in our tests on such compounds so narrow a gap in r²SCAN+U+rVV10 was typically a seventh of HSE06's."]}, "run_times": {"relaxation_and_ground_state": ["The learned potential PET-MAD, first guess at the structure, which DFT may not use (12 atoms): 17 s on 4 vCPUs (AMD EPYC).", "r²SCAN+U+rVV10 single point, 5 runs (12 atoms): from 13 s (18 k-points, spin-polarised, light settings) to 24 s (96 k-points, light settings) on 4 vCPUs (Intel Xeon), summing to 97 s.", "r²SCAN+U+rVV10 single point, 38 runs (spin-polarised): from 10 s (24 atoms, 48 k-points, light settings) to 1.8 min (24 atoms, 192 k-points) on 16 vCPUs, summing to 16 min.", "r²SCAN+U+rVV10 search for the lowest filling of the orbitals, 2 runs (12 atoms, 9 k-points, spin-polarised, light settings): 38 s to 2.7 min each on 4 vCPUs (Intel Xeon).", "r²SCAN+U+rVV10 relaxation, 3 runs (spin-polarised, 7 steps): from 50 s (12 atoms, 128 k-points) to 2.0 min (24 atoms, 192 k-points) on 16 vCPUs, summing to 4.0 min.", "r²SCAN+U+rVV10 single point with band energies, 2 runs (12 atoms, 384 k-points, spin-polarised): 53 s (bands at 45 k-points) and 72 s (bands at 233 k-points) on 16 vCPUs (Intel Xeon).", "Together these used 6.2 vCPU-hours."]}}